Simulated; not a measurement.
{"formula": "VSi2", "space_group": "I4/mmm", "property": "electric field gradients and quadrupole couplings", "method": {"name": "r²SCAN", "program": "dft", "known_error": "In our tests on 74 crystals, 83 quadrupole couplings of various elements lay typically 10% from the measured ones, and within 25% four times in five, though small ones can be far off."}, "notes": ["The gradients are for atoms at rest. Vzz is the tensor's principal value of largest size. A coupling is the size of eQVzz/h, for the isotope's tabulated quadrupole moment Q (Stone, IAEA, INDC(NDS)-0833, 2021)."], "caution": "Some of these results are doubtful; see the notes after them.", "values": {"sites": {"V": {"Vzz_1e21_V_per_m2": -1.84, "asymmetry": 0.0, "Vzz_axis": "along c (towards a neighbouring Si)", "isotope": "51V", "quadrupole_coupling_size_MHz": 2.32, "highest_NQR_line_MHz": 0.497}, "Si": {"Vzz_1e21_V_per_m2": -0.86, "asymmetry": 0.0}}}, "structure": {"cell": {"a": 3.118, "c": 7.745}, "sites": [["V", "2a", 0, 0, 0], ["Si", "4e", 0, 0, 0.3354]], "relaxed_in": "r²SCAN", "starting_structure": "a calculated one from the Alexandria database"}, "ground_state": {"method": "r²SCAN", "program": "dft", "energy_above_hull_meV_per_atom": 74, "magnetic_order": "none"}, "notes_on_the_results": {"notes": ["By Löwdin's projections, V's d orbitals hold 4.21 electrons, and dxy + dx²−y² − (dxz + dyz)/2 − dz² is −0.04, with z along the axis of Vzz. These counts move charge from anions to cations, so they compare only between sites with like neighbours, and to about 0.03 electron. A positive imbalance makes Vzz more positive, but uneven p orbitals, which aren't counted, often outweigh it.", "At Si, a coarser mesh of k-points may change the gradient by up to a quarter, or by 0.04 × 10²¹ V/m² where it is small.", "The remaining notes are on the crystal's structure and ground state.", "The crystal lies 74 meV per atom above another structure of this formula, a measured one (COD 1532198) in space group P6_222."]}, "run_times": {"this_property": ["r²SCAN single point with electric field gradients (3 atoms, 30,375 k-points): 9 s on 16 vCPUs (AMD EPYC).", "r²SCAN single point with electric field gradients (3 atoms, 10,800 k-points): 10 s on 4 vCPUs (AMD EPYC).", "r²SCAN single point (3 atoms, 5,400 k-points): 9 s on 4 vCPUs (AMD EPYC).", "Together these used 3.7 vCPU-minutes."]}}